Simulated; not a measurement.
{"formula": "MgZnS2", "space_group": "Pmc2_1", "property": "point defect", "of": {"defect": "Li on Zn's site"}, "method": {"name": "HSE06 supercell at one k-point, with the atoms held where r²SCAN left them after a search in PBEsol, and corrected for its size", "program": "VASP 6.6.1, with our DFT code for the band gap and the permittivities, and pydefect 0.10.1 for the correction", "known_error": "Only two deep acceptors' levels were checked, which were 0.06 and 0.13 eV deeper than measured; it binds localised holes less deeply than our study in r²SCAN, by up to 2 eV in the widest gaps."}, "notes": ["Charges from +1 to −1 were calculated, in a supercell of 48 atoms whose images lie 10.1 Å apart. There, at one mean-value k-point, away from Γ, VASP relaxed ten defect structures with PBEsol, and then, with r²SCAN, the best at each charge that the defect held. A relaxation stops, often at its first step in the second functional, once it is predicted to gain under 4 meV more in the first or 8 meV in the second, and that gain is counted. One that runs out of steps may have up to 50 meV left. The size correction (after Kumagai and Oba) uses a static permittivity of 7.1 to 7.6 by axis.", "This Li has no valence electron left to give once the defect's charge is −1, so at +1 the further holes are on the host's atoms. Only the nearest neighbours are listed, so longer bonds may be left out.", "The remaining notes are on the crystal's structure and ground state.", "The gap in r²SCAN is typically 20 to 30% too narrow, by our tests."], "caution": "Some of these results are doubtful; see the notes after them.", "structure": {"cell": {"a": 3.906, "b": 6.795, "c": 6.368}, "sites": [["Mg", "2a", 0, 0.1708, 0], ["Zn", "2b", 0.5, 0.336, 0.5], ["S", "2a", 0, 0.1737, 0.3853], ["S", "2b", 0.5, 0.3434, 0.8679]], "relaxed_in": "r²SCAN", "starting_structure": "a calculated one from the Alexandria database"}, "values": {"host_band_gap_eV": 3.88, "stable_charges": null, "transition_levels": [{"charges": "+1/-1", "above_valence_band_eV": null, "below_conduction_band_eV": null}]}, "ground_state": {"method": "r²SCAN", "program": "our DFT code", "energy_above_hull_meV_per_atom": 26, "magnetic_order": "none"}, "notes_on_the_results": {"notes": ["VASP then ran HSE06 on three of the defect's structures and on the perfect cell, with the atoms held. Those are the states that were stable in r²SCAN or might become so, and the hybrid hasn't tested any other charge. The valence-band top is the perfect cell's highest level, moved by r²SCAN's step from its k-point to the true top, and the gap of 3.9 eV is HSE06's by our DFT code.", "As the Fermi level rises through the gap, the defect's charge seems to go from +1 to −1. (+1/−1) isn't settled: at a charge of 0, the study in r²SCAN, with self-interaction taken out, traps its hole, and the hybrid binds it less than that study does, and by under 0.6 eV if at all, on a structure from that study. Whatever that state's energy, the charges +1 and −1 cross 0.51 eV above the valence-band top and 3.38 eV below the conduction-band bottom, so the acceptor level is at least that deep. The charge of +1 may not be stable at all, since the state at a charge of 0 may lie lower.", "Counting from the valence-band top, the study from r²SCAN's energies, in the same gap, has (+1/0) unsettled at 0.04 eV; (0/−1) at 0.78 eV. That study's energy at a charge of 0 isn't plain r²SCAN's, whose self-interaction tends to spread a carrier. The trapped hole's energy is taken from its orbital, as calculated in the same structure without that carrier.", "At a charge of −1, it has 4 S at 2.39 to 2.43 Å, where Zn had 4 S at 2.35 Å. At a charge of +1, it has 4 S at 2.29 to 2.62 Å, where Zn had 4 S at 2.35 Å, and lies 0.7 Å off the site, and one S atom has moved 1.3 Å off its site, and two S have formed a bond of 2.14 Å.", "With self-interaction taken out, the study in r²SCAN traps a hole 0.78 eV from the valence-band top, at a charge of 0. Methods can differ by half an eV or more on such a carrier, even on one structure.", "These further numbers aren't settled. A state at a charge of 0 isn't counted, since a carrier is bound less than in r²SCAN with its self-interaction taken out. If it is counted, then by HSE06's own states, at +1, 0 and −1, the metastable (0/−1) lies 0.33 eV above the valence-band top. The energy of so spread a hole depends on the cell. At its one k-point, the perfect crystal's highest filled level lies 0.15 eV below the valence-band top, and the hole gains up to 0.13 eV by exchange with itself.", "HSE06 often makes so wide a gap too narrow, by a few tenths of an eV or, in the widest, by over 2 eV, so levels may lie further from one edge or both than is given, and one just inside the true gap may be missed."]}, "run_times": {"this_property": ["Our DFT code, r²SCAN single point (8 atoms, 54 k-points): 7 s on 4 vCPUs (AMD EPYC).", "Our DFT code, HSE06 single point with band energies (8 atoms, 45 k-points, bands at 1 k-point): 25 s on 16 vCPUs (AMD EPYC).", "Our DFT code, r²SCAN single point with band energies (8 atoms, 128 k-points, bands at 4 k-points): 10 s on 4 vCPUs (AMD EPYC).", "Our DFT code, r²SCAN DFPT Γ-point phonons, permittivity and Born charges with their ground state (8 atoms, 54 k-points, further k-points of its own for the field's response): 44 s on 16 vCPUs (Intel Xeon).", "pydefect, finite-size charge corrections, 18 runs: 2 to 4 s each on 4 vCPUs (AMD EPYC), summing to 56 s.", "Its runs, timed or not, include those on the perfect crystal, and the semilocal search for the defect's structures."]}}